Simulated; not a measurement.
{"formula": "LaMgAgGe2", "space_group": "I-4m2", "property": "optical response and colour of a metal", "method": {"name": "r²SCAN", "program": "dft", "known_error": "In our tests on 21 metals, its reflectance near 633 nm missed the measured one by 4 percentage points in the median, but by 19 to 28 in copper, TiN and AuAl₂, and in an earlier test by 38 in VN."}, "notes": ["The spectrum is that of independent particles, without local fields or spin–orbit coupling. The free electrons' damping isn't calculated, but taken as 0.1 eV. The transitions between bands are smeared by 0.1 eV, and their lifetimes, which would smooth peaks and dips, are left out.", "A reflectance is a flat surface's at normal incidence, and the colour is that of its mirror reflection in daylight. They and ε are means over polarisations. The film is free-standing and has that mean ε, and the sunlight is AM1.5G. The sphere is far smaller than the wavelength, and a value for a range is a mean over photon energy.", "r²SCAN puts the filled d bands of Ag too high, so any transitions from them begin too low, in a true metal by some tenths of an eV. r²SCAN misplaces the f levels of La, so the transitions from or to them are unreliable.", "The lowest plasmon is taken as the first energy at which ε₁ rises through zero with an ε₂ under 2, or under 5 if that zero is sharp. The strongest peak of energy loss can lie far higher. Over 8 eV ε₁ often grazes zero, so the plasmon can be many eV wide, and another zero could have counted. Its energy hasn't been tested against measurement."], "values": {"unscreened_plasma_energy_of_free_electrons_eV": 3.74, "least_unscreened_plasma_energy_over_polarisations_eV": 3.24, "polarisation_of_plasmon_and_onset": "along c", "lowest_plasmon_eV": 13.54, "interband_onset_eV": null, "reflectance_percent": {"450 nm": 49, "550 nm": 49, "633 nm": 48, "650 nm": 47}, "permittivity_at_633_nm": {"ε1": 7.2, "ε2": 17}, "interband_ε2": {"0.5 eV": 37, "0.75 eV": 21, "1 eV": 16, "1.25 eV": 14, "1.5 eV": 15, "2 eV": 17, "3 eV": 15, "5 eV": 8.4}, "colour_CIELAB": {"L*": 76, "a*": -2, "b*": 0, "C*": 2}, "sunlight_absorbed_by_an_opaque_piece_percent": 49, "daylight_through_a_10_nm_film_percent": 24, "width_of_hyperbolic_range_eV": 0.0, "absorption_of_a_small_sphere_in_water_um2_per_um3": {"400 to 700 nm": 13, "700 to 1350 nm": 7.0}, "mean_interband_ε2_from_800_to_2500_nm": 19}, "structure": {"cell": {"a": 4.342, "c": 11.403}, "sites": [["La", "2a", 0, 0, 0], ["Mg", "2c", 0, 0.5, 0.25], ["Ag", "2d", 0, 0.5, 0.75], ["Ge", "4e", 0, 0, 0.3906]], "relaxed_in": "r²SCAN", "starting_structure": "a calculated one from the Alexandria database"}, "ground_state": {"method": "r²SCAN", "program": "dft", "energy_above_hull_meV_per_atom": 4, "magnetic_order": "none"}, "notes_on_the_results": {"notes": ["The free electrons' plasma energy is 3.74 eV (3.2 across c and 4.6 along c). The plasmon is given for light polarised along c, where the crystal conducts best. That polarisation's ε₁ first rises through zero at 1.25 eV, but with an ε₂ of 21 that is too damped to count as a plasmon. The lowest zero that is sharp, or has little loss, is the plasmon at 13.54 eV.", "Up to 8 eV, the mean ε₂ of the transitions between bands has local peaks of 19 at 2.4 eV and 8.8 at 5.2 eV. For light polarised along c, the ε₂ of the transitions between bands is already over 1 at 0.3 eV, the lowest energy that is looked at, so no onset is given. A clear window, in which it stays under 1 just above the plasmon, is looked for only where the plasmon lies under 5 eV.", "At 633 nm, by axis, ε is 11 + 16i across c and −0.25 + 19i along c. Depending on the polarisation, it reflects 45% across c and 53% along c, a contrast of 8 points.", "The absorption of a small sphere of it in water has no strong, clear peak between 0.5 and 5 eV, but rises to 56 μm² per μm³ by 5 eV. The sphere's plasmon needs ε₁ near −3.5 and a small ε₂.", "From 1.34 eV to 3.30 eV, ε₁ is negative for one polarisation and positive for another, and that is the widest of several such stretches. But to count as hyperbolic it has to be larger in size than ε₂ in both, and no such range is 0.05 eV wide. Within that stretch it comes nearest at 2.85 eV, where ε is 2.3 + 15i across c and −2.3 + 15i along c."]}, "run_times": {"this_property": ["r²SCAN single point with independent-particle optics (5 atoms, 576 k-points, 79 bands, k·p interpolation between the k-points): 67 s on 4 vCPUs (AMD EPYC)."]}}